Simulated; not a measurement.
{"formula": "HgCd4Te5", "space_group": "R3m", "property": "spin–orbit splittings at the band edges", "method": {"name": "r²SCAN with spin–orbit coupling", "program": "dft", "known_error": "In our tests on 11 semiconductors with no atom heavier than tellurium, r²SCAN's split-off energies were typically 5% under the measured ones (in Carrier and Wei, arXiv:cond-mat/0403409), while its gaps are usually too narrow, and its spin splittings have had only one test against measurement (Sakano et al., arXiv:1205.3005)."}, "notes": ["The bands, and so the gap, were made self-consistent with spin–orbit coupling, with no atom moved.", "The remaining notes are on the crystal's structure and ground state.", "The ground state's two gaps alone don't show whether spin–orbit coupling has inverted the bands.", "Without spin–orbit coupling, a narrow gap in r²SCAN+rVV10 of a compound of Sb, Te, Hg or Tl can be too wide as well as too narrow.", "With spin–orbit coupling a gap in r²SCAN+rVV10 is usually too narrow, unless the bands are inverted, so it needn't be nearer the real one than the gap without."], "caution": "Some of these results are doubtful; see the notes after them.", "values": {"r²SCAN_gap_without_the_coupling_eV": 0.65, "r²SCAN_gap_with_the_coupling_eV": 0.4, "valence_top_at": "Γ", "conduction_bottom_at": "Γ", "valence_spin_splitting_meV": 0, "valence_spin_splitting_coefficient_α_eV_Å": "under 0.05", "conduction_spin_splitting_meV": 0, "conduction_spin_splitting_coefficient_α_eV_Å": 0.2}, "measured": ["Measured on Cd4HgTe5 (alloy, F-43m): band gap 1.05 eV (300 K, optical transmission)."], "structure": {"cell": {"a": 4.61, "c": 56.435}, "sites": [["Hg", "3a", 0, 0, 0], ["Cd", "3a", 0, 0, 0.2], ["Cd", "3a", 0, 0, 0.3999], ["Cd", "3a", 0, 0, 0.5999], ["Cd", "3a", 0, 0, 0.8], ["Te", "3a", 0, 0, 0.0501], ["Te", "3a", 0, 0, 0.25], ["Te", "3a", 0, 0, 0.45], ["Te", "3a", 0, 0, 0.6499], ["Te", "3a", 0, 0, 0.85]], "relaxed_in": "r²SCAN+rVV10", "starting_structure": "a calculated one from the Alexandria database"}, "ground_state": {"method": "r²SCAN+rVV10", "program": "dft", "energy_above_hull_meV_per_atom": 2, "magnetic_order": "none"}, "notes_on_the_results": {"notes": ["In so narrow a gap the coupling may have inverted the bands, which this calculation doesn't check.", "r²SCAN's gap with the coupling, 0.40 eV, is well under HSE06's with spin–orbit coupling, 0.73, which can make the spin splittings many times too large.", "Without the coupling, the valence edge at Γ has three levels within 67 meV. With it, the second pair of levels there lies 57 meV lower than the first, and the third 361 meV lower. The closest fit to one threefold level has a split-off energy of 328 meV. That doesn't count as a value, since without the coupling another level lies only 284 meV beyond them, and may be among those pairs.", "Without the coupling, the conduction edge isn't a threefold level that lies clear of the other bands, so it gets no split-off energy.", "Spins at the valence edge: the band's two branches lie within 1 meV of each other. Near Γ they have no splitting that is linear in k, or one with a coefficient under 0.05 eV Å.", "Spins at the conduction edge: the band's two branches lie within 1 meV of each other. Near Γ they part by 2αk, with a linear coefficient α of 0.20 eV Å across [0 0 1] and next to nothing along it. The spins circle round the point at right angles to k, in Rashba's pattern. Their component along any one axis makes up at most 50% of their squared length, with each direction of k weighted by its splitting squared. By the same measure, Rashba's pattern makes up 100%."]}, "run_times": {"this_property": ["r²SCAN single point, 2 runs (10 atoms): 9 s (25 k-points) and 20 s (128 k-points) on 4 vCPUs (AMD EPYC).", "r²SCAN single point with band energies (10 atoms, 100 k-points, bands at 58 k-points): 12 s on 16 vCPUs (AMD EPYC).", "r²SCAN single point with band energies (10 atoms, 100 k-points, bands at 7 k-points): 15 s on 4 vCPUs (AMD EPYC).", "r²SCAN+SOC single point with band energies (10 atoms, 49 k-points, with a search for the band edges over many further k-points): 59 s on 16 vCPUs (AMD EPYC).", "Together these used 22 vCPU-minutes."]}}